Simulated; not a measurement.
{"material": "Fddd TiSi₂(111) on Cmmm Nb₅B₆(010)", "family": "joints between two conductors", "design": {"substrate": "Nb5B6", "film": "TiSi2", "fit": 1}, "method": "One abrupt interface between two stoichiometric slabs in vacuum, at 0 K, with the film strained to the substrate. Indices are on the axes of each space group's standard setting. Each crystal was relaxed beforehand in r²SCAN+rVV10 in VASP. The learned potential PET-MAD ranked its faces and endings, and with D3 chose the arrangement, and but for magnetic metals and some other magnets set the film's thinning and inner displacements and each slab's far face, which DFT holds as they are. r²SCAN+rVV10 in our DFT code (PAW, 480 eV, dipole correction) relaxed up to 6 Å on each side of the interface, and the same atoms of each slab alone, for up to three pairs of endings. The values are those of the pair with the highest work of separation less the cost of its two cuts, which is the potential's less what the bare slabs gain in DFT.", "check_against_measurements": {"summary": "The works were compared with published values for 30 pairs. The 6 pairs of solid elements, whose values rest on estimated surface energies, were 0.27 J/m² off (root mean square), but the 24 of a metal on a carbide, nitride or boride, mostly measured as liquid drops and then raised by 28% (the median by which the solid metals' calculated surface energies exceed their liquids' measured surface tensions), were 1.3 J/m² too high on average, and their differences hardly beat predicting none (1.15 against 1.26 J/m²). The work functions of 41 faces, nearly all of elements, were 0.31 eV off, and 0.11 eV too low on average. Works between other compounds, and the distance, are unchecked. About a fifth of the library was added after this comparison: most of its magnets, ordered alloys and semimetals, every crystal of over 24 atoms, and those with Pr, Nd or a noble gas.", "properties": {"work of separation": {"bar": "missed, with an error in a change of 1.18 J/m², against a bar of 0.45 and 1.44 for predicting no change", "least_change_taken_as_resolved": "1.45 J/m²"}, "contact potential": {"bar": "missed, with an error in a change of 0.41 eV, against a bar of 0.30 and 0.82 for predicting no change", "least_change_taken_as_resolved": "0.45 eV"}}}, "warnings": ["Nothing tests how far the two crystals would react in time, or whether this interface could be grown. Other faces, endings or oxygen contents can give very different values."], "caution": "Some of these results are doubtful; see the notes after them.", "substrate": {"formula": "Nb5B6", "space_group": "Cmmm", "lattice_lengths_A": [3.152, 22.757, 3.299], "face": "(010)", "cells_in_the_ending": 1, "outer_planes_before_relaxing": "Nb, B at 0.7 Å, B at 1.8 Å, Nb at 2.5 Å", "on_the_relaxed_bare_face": "each element's outermost atom lies at a depth of 0.0 Å for Nb and 0.7 Å for B", "bare_work_function_eV": 4.08}, "film": {"formula": "TiSi2", "space_group": "Fddd", "lattice_lengths_A": [4.777, 8.226, 8.508], "face": "(111)", "cells_in_the_ending": 1, "outer_planes_before_relaxing": "Si, Si at 0.9 Å, Ti at 1.3 Å, Ti at 2.2 Å (the cut goes through a plane of Si₂, and leaves it partly filled, with Si)", "on_the_relaxed_bare_face": "each element's outermost atom lies at a depth of 0.0 Å for Si and 1.1 Å for Ti", "note": "The lattice lengths are the unstrained crystal's, and the bare levels the strained film's.", "bare_work_function_eV": 4.57}, "fit": "3 cells of TiSi₂(111) on 6 of Nb₅B₆(010), with [2-1-1] along [10-2], in 62.4 Å² and 204 atoms; the film is strained by −2.7% and −4.9% in the plane and +1.6% along its normal", "values": {"work_of_separation_J_per_m2": 4.24, "shortest_distance_across_A": 2.14, "contact_potential_eV": 0.5}, "standard_errors": {}, "definitions": {"work_of_separation_J_per_m2": "The energy to part the interface into two relaxed slabs, with the film still strained.", "shortest_distance_across_A": "The shortest distance between an atom of the substrate and one of the film.", "contact_potential_eV": "The film's work function less the substrate's, on the bare faces that join."}, "search": ["the learned potential PET-MAD, with D3's dispersion, relaxed 32 placings of 2 pairs of endings, and has a work of separation of 4.62 J/m² for this one", "Nb₅B₆ ends, before relaxing and in one cell of its face, in Nb, B at 0.7 Å, B at 1.8 Å, Nb at 2.5 Å", "TiSi₂ ends, before relaxing and in one cell of its face, in Si, Si at 0.9 Å, Ti at 1.3 Å, Ti at 2.2 Å (the cut goes through a plane of Si₂, and leaves it partly filled, with Si)"], "other_endings": ["in the same DFT with Nb₅B₆ ending in Nb, B at 0.7 Å, B at 1.7 Å, Nb at 2.6 Å, which ranks 0.16 J/m² behind: contact potential +0.49 eV and work of separation 4.08 J/m², with a bare work function of 4.08 eV for Nb₅B₆ and Si–B nearest across (its joined cell's furthest atom, of Si, moved 2.39 Å; less sure, for a rearranged joined cell)"], "bonding": "shortest distance across 2.14 Å (Si–B, the film's atom first); contacts within 1.17 times their covalent radii and 0.7 Å of both atoms' shortest: Si–B 4.8 per nm² at 2.14–2.25 Å, Si–Nb 30.5 per nm² at 2.48–2.89 Å, Ti–Nb 4.8 per nm² at 2.91–3.02 Å", "structure": {"cell_A": [[3.152, 6.598, 0.0], [-6.303, 6.598, 0.0], [0.0, 0.0, 50.4]], "symbols": "Nb B B Nb B B Nb Nb B B Nb Nb B B Nb B B Nb Nb B B Nb Nb B B Nb B B Nb Nb B B Nb Nb B B Nb B B Nb Nb B B Nb Nb B B Nb B B Nb Nb B B Nb Nb B B Nb B B Nb Nb B B Nb Nb B B Nb B B Nb Nb B B Nb Nb B B Nb B B Nb Nb B B Nb Nb B B Nb B B Nb Nb B B Nb Nb B B Nb B B Nb Nb B B Nb Nb B B Nb B B Nb Nb B B Nb Nb B B Nb B B Nb Nb B B Nb Si Si Ti Ti Si Si Si Si Ti Ti Si Si Si Si Ti Ti Si Si Si Si Ti Ti Si Si Si Si Ti Ti Si Si Si Si Ti Ti Si Si Si Si Ti Ti Si Si Si Si Ti Ti Si Si Si Si Ti Ti Si Si Si Si Ti Ti Si Si Si Si Ti Ti Si Si Si Si Ti Ti Si Si", "substrate_atoms": 132, "positions_from_the_learned_potential_A": [[-1.58, 3.3, 6.88], [-3.15, 4.94, 7.58], [-1.58, 4.95, 8.52], [-0.0, 9.9, 9.42], [-1.58, 4.95, 10.32], [-0.0, 4.95, 11.27], [-1.58, 3.3, 12.01], [-3.15, 4.95, 13.83], [-1.58, 3.3, 14.58], [-0.0, 3.3, 15.61], [-1.58, 4.95, 16.36], [-3.15, 3.3, 18.19], [-1.58, 4.95, 18.92], [-3.15, 4.95, 19.88], [-1.58, 3.3, 20.79], [-0.0, 4.95, 21.69], [-1.58, 4.95, 22.65], [-0.0, 9.9, 23.37], [-1.59, 4.95, 25.21], [-3.15, 3.32, 25.96], [-1.59, 3.32, 26.93], [-3.14, 4.98, 27.86], [-1.58, 6.6, 6.88], [-3.15, 8.24, 7.58], [-1.58, 8.25, 8.52], [-3.16, 6.6, 9.42], [-1.58, 8.25, 10.32], [-0.0, 8.25, 11.27], [-1.58, 6.6, 12.01], [-3.15, 8.25, 13.83], [-1.58, 6.6, 14.58], [-0.0, 6.6, 15.61], [-1.58, 8.25, 16.36], [-3.15, 6.6, 18.19], [-1.58, 8.25, 18.92], [-3.15, 8.25, 19.88], [-1.58, 6.6, 20.79], [-0.0, 8.25, 21.69], [-1.58, 8.25, 22.65], [-3.15, 6.6, 23.37], [-1.59, 8.25, 25.2], [-3.15, 6.6, 25.99], [-1.57, 6.59, 26.89], [-3.12, 8.25, 27.8], [-1.58, 9.9, 6.88], [-3.15, 11.54, 7.58], [-1.58, 11.55, 8.52], [-3.16, 9.9, 9.42], [-1.58, 11.55, 10.32], [-3.15, 4.95, 11.27], [-1.58, 9.9, 12.01], [-3.15, 11.55, 13.83], [-1.58, 9.9, 14.58], [-0.0, 9.9, 15.61], [-1.58, 11.55, 16.36], [-3.15, 9.9, 18.19], [-4.73, 4.95, 18.92], [-3.15, 11.55, 19.88], [-1.58, 9.9, 20.79], [-3.15, 4.95, 21.69], [-1.58, 11.55, 22.65], [-3.15, 9.9, 23.37], [-4.72, 4.95, 25.22], [-3.15, 9.9, 25.99], [-1.56, 9.9, 26.93], [-3.11, 11.55, 27.78], [-4.73, 6.6, 6.88], [-0.0, 1.65, 7.58], [-4.73, 8.25, 8.52], [3.15, 6.6, 9.42], [-4.73, 8.25, 10.32], [-3.15, 8.25, 11.27], [-4.73, 6.6, 12.01], [0.0, 1.65, 13.83], [-4.73, 6.6, 14.58], [-3.15, 6.6, 15.61], [-4.73, 8.25, 16.36], [3.15, 6.6, 18.19], [-4.73, 8.25, 18.92], [0.0, 1.65, 19.88], [-4.73, 6.6, 20.79], [-3.15, 8.25, 21.69], [-4.73, 8.25, 22.65], [-6.3, 6.6, 23.37], [-4.72, 8.25, 25.21], [-3.15, 13.19, 25.95], [-4.73, 6.61, 26.94], [-0.04, 1.68, 27.7], [1.57, 3.3, 6.88], [-0.0, 4.94, 7.58], [1.57, 4.95, 8.52], [-0.0, 3.3, 9.42], [1.57, 4.95, 10.32], [-3.15, 11.55, 11.27], [-4.73, 9.9, 12.01], [0.0, 4.95, 13.83], [-4.73, 9.9, 14.58], [-3.15, 9.9, 15.61], [1.58, 4.95, 16.36], [0.0, 3.3, 18.19], [1.58, 4.95, 18.92], [0.0, 4.95, 19.88], [-4.73, 9.9, 20.79], [-3.15, 11.55, 21.69], [1.58, 4.95, 22.65], [0.0, 3.3, 23.37], [1.58, 4.94, 25.2], [-0.0, 3.32, 25.96], [1.58, 3.31, 26.92], [-0.05, 4.93, 27.79], [1.57, 6.6, 6.88], [-0.0, 8.24, 7.58], [1.57, 8.25, 8.52], [-0.0, 6.6, 9.42], [1.57, 8.25, 10.32], [-0.0, 1.65, 11.27], [1.58, 6.6, 12.01], [0.0, 8.25, 13.83], [1.58, 6.6, 14.58], [3.15, 6.6, 15.61], [1.58, 8.25, 16.36], [0.0, 6.6, 18.19], [-1.58, 1.65, 18.92], [0.0, 8.25, 19.88], [1.58, 6.6, 20.79], [-0.0, 1.65, 21.69], [1.58, 8.25, 22.65], [-0.0, 6.6, 23.37], [-1.57, 1.66, 25.18], [0.0, 6.56, 25.93], [1.59, 6.57, 26.88], [0.04, 8.21, 27.63], [-3.15, 12.46, 43.52], [-4.25, 8.78, 42.92], [-1.31, 5.97, 42.51], [-4.22, 6.4, 41.73], [-2.41, 8.07, 41.14], [-5.3, 8.48, 40.37], [-2.42, 5.69, 40.07], [-5.26, 6.09, 39.13], [-3.48, 7.77, 38.76], [-1.15, 5.98, 37.89], [-3.54, 5.45, 37.52], [-2.24, 8.06, 36.6], [-4.59, 7.45, 36.3], [-2.23, 5.67, 35.39], [-4.64, 5.14, 35.01], [-3.36, 7.75, 34.14], [-5.78, 7.23, 33.75], [-3.36, 5.43, 32.88], [-1.54, 7.02, 32.56], [-4.41, 7.42, 31.7], [-2.61, 9.09, 31.27], [-4.49, 5.03, 30.57], [-2.73, 6.75, 30.05], [-4.91, 6.91, 29.15], [-1.04, 3.66, 43.52], [1.01, 6.58, 42.92], [-2.36, 10.37, 42.51], [1.03, 4.2, 41.73], [-3.46, 12.47, 41.14], [-0.04, 6.28, 40.37], [-3.47, 10.09, 40.07], [-0.01, 3.89, 39.13], [1.77, 5.57, 38.76], [-2.2, 10.38, 37.89], [-4.6, 9.85, 37.52], [-3.29, 12.46, 36.6], [0.66, 5.25, 36.3], [-3.28, 10.07, 35.39], [0.62, 2.94, 35.01], [1.88, 5.55, 34.14], [-0.51, 5.01, 33.73], [-4.46, 9.84, 32.83], [-2.61, 11.41, 32.63], [0.77, 5.31, 31.61], [2.67, 6.95, 31.21], [0.77, 2.84, 30.31], [-3.76, 11.13, 30.26], [1.52, 6.58, 29.0], [-2.1, 8.06, 43.52], [-3.2, 4.39, 42.92], [-0.26, 1.57, 42.51], [-0.02, 8.6, 41.73], [-1.36, 3.67, 41.14], [-1.09, 10.68, 40.37], [1.79, 7.89, 40.07], [-1.06, 8.29, 39.13], [-2.43, 3.37, 38.76], [-0.1, 1.58, 37.89], [0.66, 7.65, 37.52], [-1.19, 3.66, 36.6], [-0.39, 9.65, 36.3], [-1.18, 1.27, 35.39], [-0.43, 7.34, 35.01], [-2.29, 3.34, 34.15], [-1.53, 9.41, 33.77], [0.83, 7.65, 32.81], [-0.51, 2.66, 32.47], [-0.18, 9.64, 31.73], [-1.58, 4.75, 31.14], [-0.37, 7.43, 30.38], [-1.63, 3.13, 29.18], [-1.38, 9.7, 29.08]], "relaxed_positions_A": [[-1.58, 3.3, 6.88], [-3.15, 4.94, 7.58], [-1.58, 4.95, 8.52], [-0.0, 9.9, 9.42], [-1.58, 4.95, 10.32], [-0.0, 4.95, 11.27], [-1.58, 3.3, 12.01], [-3.15, 4.95, 13.83], [-1.58, 3.3, 14.58], [0.0, 3.3, 15.61], [-1.58, 4.95, 16.36], [-3.15, 3.3, 18.19], [-1.58, 4.95, 18.92], [-3.15, 4.95, 19.88], [-1.58, 3.3, 20.79], [0.0, 4.95, 21.69], [-1.58, 4.95, 22.65], [-0.01, 9.9, 23.39], [-1.59, 4.95, 25.22], [-3.16, 3.32, 25.96], [-1.6, 3.3, 26.94], [-3.16, 4.99, 27.88], [-1.58, 6.6, 6.88], [-3.15, 8.24, 7.58], [-1.58, 8.25, 8.52], [-3.16, 6.6, 9.42], [-1.58, 8.25, 10.32], [-0.0, 8.25, 11.27], [-1.58, 6.6, 12.01], [-3.15, 8.25, 13.83], [-1.58, 6.6, 14.58], [0.0, 6.6, 15.61], [-1.58, 8.25, 16.36], [-3.15, 6.6, 18.19], [-1.58, 8.25, 18.92], [-3.15, 8.25, 19.88], [-1.58, 6.6, 20.79], [0.0, 8.25, 21.69], [-1.58, 8.25, 22.65], [-3.16, 6.6, 23.38], [-1.59, 8.26, 25.2], [-3.15, 6.61, 26.01], [-1.58, 6.59, 26.93], [-3.11, 8.25, 27.81], [-1.58, 9.9, 6.88], [-3.15, 11.54, 7.58], [-1.58, 11.55, 8.52], [-3.16, 9.9, 9.42], [-1.58, 11.55, 10.32], [-3.15, 4.95, 11.27], [-1.58, 9.9, 12.01], [-3.15, 11.55, 13.83], [-1.58, 9.9, 14.58], [0.0, 9.9, 15.61], [-1.58, 11.55, 16.36], [-3.15, 9.9, 18.19], [-4.73, 4.95, 18.92], [-3.15, 11.55, 19.88], [-1.58, 9.9, 20.79], [-3.15, 4.95, 21.69], [-1.58, 11.55, 22.65], [-3.15, 9.9, 23.38], [-4.73, 4.96, 25.23], [-3.17, 9.91, 26.01], [-1.57, 9.91, 26.94], [-3.14, 11.56, 27.82], [-4.73, 6.6, 6.88], [-0.0, 1.65, 7.58], [-4.73, 8.25, 8.52], [3.15, 6.6, 9.42], [-4.73, 8.25, 10.32], [-3.15, 8.25, 11.27], [-4.73, 6.6, 12.01], [0.0, 1.65, 13.83], [-4.73, 6.6, 14.58], [-3.15, 6.6, 15.61], [-4.73, 8.25, 16.36], [3.15, 6.6, 18.19], [-4.73, 8.25, 18.92], [0.0, 1.65, 19.88], [-4.73, 6.6, 20.79], [-3.15, 8.25, 21.69], [-4.73, 8.25, 22.65], [-6.3, 6.6, 23.39], [-4.73, 8.26, 25.23], [-3.16, 13.19, 25.97], [-4.74, 6.62, 26.95], [-0.07, 1.67, 27.73], [1.57, 3.3, 6.88], [-0.0, 4.94, 7.58], [1.57, 4.95, 8.52], [-0.0, 3.3, 9.42], [1.57, 4.95, 10.32], [-3.15, 11.55, 11.27], [-4.73, 9.9, 12.01], [0.0, 4.95, 13.83], [-4.73, 9.9, 14.58], [-3.15, 9.9, 15.61], [1.58, 4.95, 16.36], [0.0, 3.3, 18.19], [1.58, 4.95, 18.92], [0.0, 4.95, 19.88], [-4.73, 9.9, 20.79], [-3.15, 11.55, 21.69], [1.58, 4.95, 22.65], [-0.0, 3.3, 23.38], [1.57, 4.93, 25.21], [-0.01, 3.3, 25.97], [1.56, 3.31, 26.96], [-0.07, 4.93, 27.8], [1.57, 6.6, 6.88], [-0.0, 8.24, 7.58], [1.57, 8.25, 8.52], [-0.0, 6.6, 9.42], [1.57, 8.25, 10.32], [-0.0, 1.65, 11.27], [1.58, 6.6, 12.01], [0.0, 8.25, 13.83], [1.58, 6.6, 14.58], [3.15, 6.6, 15.61], [1.58, 8.25, 16.36], [0.0, 6.6, 18.19], [-1.58, 1.65, 18.92], [0.0, 8.25, 19.88], [1.58, 6.6, 20.79], [0.0, 1.65, 21.69], [1.58, 8.25, 22.65], [-0.0, 6.6, 23.38], [-1.58, 1.65, 25.19], [-0.01, 6.56, 25.94], [1.56, 6.57, 26.89], [0.02, 8.21, 27.64], [-3.08, 12.44, 43.61], [-4.18, 8.77, 43.01], [-1.25, 5.96, 42.6], [-4.16, 6.38, 41.82], [-2.35, 8.06, 41.23], [-5.23, 8.46, 40.46], [-2.35, 5.67, 40.16], [-5.19, 6.08, 39.22], [-3.42, 7.76, 38.85], [-1.08, 5.96, 37.98], [-3.48, 5.43, 37.61], [-2.17, 8.05, 36.69], [-4.52, 7.43, 36.39], [-2.17, 5.65, 35.48], [-4.57, 5.12, 35.1], [-3.29, 7.73, 34.21], [-5.7, 7.21, 33.82], [-3.28, 5.41, 32.95], [-1.48, 7.03, 32.62], [-4.34, 7.41, 31.74], [-2.55, 9.07, 31.33], [-4.42, 5.03, 30.62], [-2.66, 6.72, 30.04], [-4.87, 6.93, 29.18], [-0.98, 3.65, 43.61], [1.07, 6.57, 43.01], [-2.3, 10.36, 42.6], [1.09, 4.18, 41.82], [-3.4, 12.45, 41.23], [0.02, 6.26, 40.46], [-3.4, 10.07, 40.16], [0.06, 3.88, 39.22], [1.84, 5.56, 38.85], [-2.13, 10.36, 37.98], [-4.53, 9.83, 37.61], [-3.23, 12.45, 36.69], [0.73, 5.24, 36.39], [-3.22, 10.05, 35.48], [0.68, 2.92, 35.1], [1.95, 5.52, 34.21], [-0.43, 4.99, 33.8], [-4.39, 9.82, 32.89], [-2.54, 11.41, 32.68], [0.82, 5.32, 31.62], [2.75, 6.93, 31.2], [0.82, 2.84, 30.3], [-3.68, 11.11, 30.32], [1.47, 6.55, 29.03], [-2.03, 8.04, 43.61], [-3.13, 4.37, 43.01], [-0.2, 1.56, 42.6], [0.04, 8.58, 41.82], [-1.3, 3.66, 41.23], [-1.03, 10.66, 40.46], [1.85, 7.87, 40.16], [-0.99, 8.28, 39.22], [-2.37, 3.36, 38.85], [-0.03, 1.57, 37.98], [0.72, 7.63, 37.61], [-1.12, 3.65, 36.69], [-0.32, 9.63, 36.39], [-1.12, 1.25, 35.48], [-0.37, 7.32, 35.1], [-2.21, 3.32, 34.21], [-1.46, 9.4, 33.83], [0.9, 7.63, 32.87], [-0.45, 2.65, 32.49], [-0.1, 9.62, 31.77], [-1.52, 4.75, 31.18], [-0.35, 7.47, 30.43], [-1.67, 3.12, 29.25], [-1.4, 9.71, 29.11]], "largest_force_eV_per_A": 0.043}, "notes_on_the_results": {"warnings": ["The joined cell has rearranged, moving an atom of Si in TiSi₂ by 2.4 Å, and another search could end elsewhere."]}, "run_times": ["structure search with the learned potential PET-MAD and D3 (204 atoms): 344 s on 16 vCPUs (AMD EPYC).", "r²SCAN+rVV10 relaxation of a slab in our DFT code, 5 runs (72 to 204 atoms): 83 to 402 s each on 16 vCPUs (AMD EPYC, Intel Xeon).", "r²SCAN+rVV10 single point of a slab in our DFT code, 2 runs (204 atoms): 221 to 230 s each on 60 vCPUs (AMD EPYC, Intel Xeon).", "r²SCAN+rVV10 single point of a slab in our DFT code, 3 runs (72 to 132 atoms): 79 to 249 s each on 16 vCPUs (AMD EPYC)."]}